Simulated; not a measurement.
{"formula": "BeTe", "space_group": "F-43m", "property": "point defect", "of": {"defect": "Be vacancy"}, "method": {"name": "r²SCAN supercell at one k-point, searched from several starting structures in PBEsol, corrected for its size, and set against HSE06's band edges", "program": "VASP 6.6.1, with our DFT code for the band edges and the permittivity, and pydefect 0.10.1 for the correction", "known_error": "This sort of defect wasn't checked systematically, but donors' levels deeper than 0.1 eV were 0.4 eV from measured ones on average, and anion vacancies' 0.6 eV, and localised holes were up to 0.8 eV too deep; formation energies were 0.5 eV off for Schottky and Frenkel pairs, nearly all in halides, and a like calculation of neutral oxygen vacancies was 0.8 eV off."}, "notes": ["At a charge of 0 or above, the vacancy's holes can bond the anions around it in many ways. So further starting structures brought those anions together, or moved one towards the empty site. The most promising new structures, if any, were also relaxed in r²SCAN, and count where it finds them clearly lower. A still lower one isn't ruled out.", "The remaining notes are on the crystal's structure and ground state.", "The gap in r²SCAN is typically 20 to 30% too narrow, by our tests.", "With spin–orbit coupling a gap in r²SCAN is usually too narrow, so it needn't be nearer the real one than the gap without."], "caution": "Some of these results are doubtful; see the notes after them.", "structure": {"cell": {"a": 5.658}, "sites": [["Be", "4a", 0, 0, 0], ["Te", "4c", 0.25, 0.25, 0.25]], "relaxed_in": "r²SCAN", "starting_structure": "a calculated one from the Materials Project"}, "values": {"host_band_gap_eV": 2.7, "stable_charges": [0, -1, -2], "further_charges_may_be_stable": true, "transition_levels": [{"charges": "0/-1", "above_valence_band_eV": null, "below_conduction_band_eV": null}, {"charges": "-1/-2", "above_valence_band_eV": 1.25, "below_conduction_band_eV": 1.45, "kind": "hole localised at the defect"}], "formation_energy_with_fermi_level_at_valence_band_top_eV": {"0": null, "-1": 1.98, "-2": 3.23}, "formation_energy_with_fermi_level_in_mid_gap_eV": 0.53, "growth_for_these_energies": {"favours_the_defect": "most", "chemical_potentials_from_elements_at_0_K_eV": {"Be": -0.93}, "in_equilibrium_with": ["elemental Te"]}, "opposite_growth": {"chemical_potentials_from_elements_at_0_K_eV": {"Be": 0.0}, "in_equilibrium_with": ["elemental Be"], "adds_to_formation_energy_eV": 0.93}, "unpaired_electrons": {"-1": 1, "-2": 0}}, "ground_state": {"method": "r²SCAN", "program": "our DFT code", "energy_above_hull_meV_per_atom": 0, "magnetic_order": "none"}, "notes_on_the_results": {"notes": ["Charges from +2 to −2 were calculated, in a supercell of 54 atoms whose images lie 12.0 Å apart. There, at one mean-value k-point, away from Γ, VASP relaxed 21 defect structures with PBEsol, and then, with r²SCAN, the best at each charge that the defect held. A relaxation stops, often at its first step in the second functional, once it is predicted to gain under 4 meV more in the first or 8 meV in the second, and that gain is counted. One that runs out of steps may have up to 50 meV left. The size correction (after Kumagai and Oba) uses a static permittivity of 8.2.", "Aligned by the mean electrostatic potential, HSE06's valence-band top lies 0.29 eV below r²SCAN's, and its conduction-band bottom 0.04 eV above r²SCAN's, whose gap is 2.37 eV with the supercell's settings. These values leave out spin–orbit coupling, which narrows the ground state's gap by 0.29 eV. Unless it is said below, a deep level stays put while those edges move, so its depth changes by that edge's shift.", "The level (0/−1) isn't given: a further hole may well be held like the one before it, but this method can't show how deeply. At the level (−1/−2) the hole is localised on and around one Te (one with 3 Be neighbours). Its energy is taken from the orbital that it empties, in the distorted cell with that orbital filled, since r²SCAN would spread it out, and moves with the valence-band top from r²SCAN to HSE06. In our tests holes that spread this far over their neighbours came out 0.2 to 0.3 eV too deep in a cell of the usual size. It isn't known whether the defect can turn positive.", "At a charge of −2, its 4 nearest Te (at first 2.45 Å away) move about 0.05 Å inwards. At a charge of −1 the defect has the localised hole. 29% of its orbital is on one Te, with 37% in all on two more Te nearby. The first Te's 3 bonds to Be, of 2.39 Å, lengthen by between 0.02 and 0.05 Å.", "The following capture's numbers are only for information, and aren't settled, since the carrier is loosely trapped, and in GaN such a one's emission came out 0.8 eV too low. At a charge of −1 the defect can capture an electron from the conduction-band bottom, which frees 1.45 eV. The atoms then move, by 1.4 amu^½ Å in mass-weighted distance, and give 0.14 eV to phonons, so the emission peaks at 1.30 eV. Of that relaxation, 0.04 eV is the correction for the cell's size, mostly for the ions' polarisation beyond it. The motion and its forces are only those within the cell. By the forces that set off that motion, the phonons' mean energy is 50 meV, and so the Huang–Rhys factor is 2.9. That makes the band 0.20 eV wide at half its height in the cold, and 0.23 eV at 300 K. The two states' parabolas cross 2.9 eV up, which is the classical barrier to capture without light. Any error in HSE06's gap passes into these energies.", "These further numbers aren't settled. A state at a charge of 0 isn't counted, since this method can't put a further, loosely held hole on the same footing as the trapped first one. If it is counted, then by r²SCAN's own states, at +2, 0, −1 and −2, without the trapped one, (0/−1) lies 0.31 eV above the valence-band top. A carrier in a wide orbital is counted from its band edge there, and moves with it from r²SCAN to HSE06. The energy of so spread a hole depends on the cell. At its one k-point, the perfect crystal's highest filled level lies 0.14 eV below the valence-band top.", "These numbers aren't settled, and are only for information. With the Fermi level at the valence-band top, the formation energy came out at 1.85 eV or less at a charge of 0. A bound isn't a run's energy, but that of the next charge with a weakly bound carrier added.", "With the Fermi level less than 1.08 eV below the conduction-band bottom its energy is below zero, so it would form until it had pushed the Fermi level back.", "HSE06 often makes so wide a gap too narrow, by a few tenths of an eV or, in the widest, by over 2 eV, so levels may lie further from one edge or both than is given, and one just inside the true gap may be missed. The edges' error also passes into the formation energies of charged states, and of those with a shallow or localised carrier."]}, "run_times": {"this_property": ["Our DFT code, r²SCAN single point (2 atoms, 6×6×6 k-mesh): 3 s on 4 vCPUs (Intel Xeon).", "Our DFT code, HSE06 single point (2 atoms, 6×6×6 k-mesh): 4 s on 16 vCPUs (Intel Xeon).", "Our DFT code, r²SCAN single point with band energies (2 atoms, 7×7×7 k-mesh, bands at 4 k-points): 6 s on 4 vCPUs (Intel Xeon).", "Our DFT code, r²SCAN DFPT Γ-point phonons, permittivity and Born charges with their ground state (2 atoms, 6×6×6 k-mesh, further k-points of its own for the field's response): 9 s on 4 vCPUs (Intel Xeon).", "pydefect, finite-size charge corrections, 22 runs: 2 to 4 s each on 4 vCPUs, summing to 51 s.", "Its runs, timed or not, include those on the perfect crystal, and any on an element, but not those behind its hull of competing phases."]}}